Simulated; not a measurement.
{"formula": "Y5W2O12", "space_group": "C2/m", "property": "electronic permittivity and Born charges", "method": {"name": "HSE06 perturbation theory, with the ions held, on the structure from r²SCAN+U (U = 3 eV on W), in its magnetic order", "program": "dft", "known_error": "In our tests of HSE06 on 15 magnetic insulators, beside four in which it gave no value or didn't finish, the electronic permittivity was typically 6% from the measured one, and no crystal's mean error was much over 10%, except in two compounds of Eu, whose values were 20 and 51% too high, but no tested crystal had a moment on a 4d or 5d metal."}, "notes": ["The indices and the reflectance, at normal incidence, hold well below the gap and above the vibrations, and the polarisability is by Clausius and Mossotti's relation. A single permittivity is a mean over directions, and the single index and the reflectance follow from the mean electronic permittivity. The principal indices are listed lowest first, and the birefringence is their spread.", "Tensors have x along a and y in the plane of a and b, and a Born tensor is that of the atom at its site's listed position, with a row for each direction of the field. An element's sites are numbered in the structure's order.", "The values leave out spin–orbit coupling.", "The remaining notes are on the crystal's structure and ground state.", "r²SCAN+U can choose the wrong magnetic order, or give one to a crystal that really has none.", "A U works against bonds between atoms of Mo or W, and favours moments in their place: in our tests with r²SCAN, it removed the pairs of MoO₂'s measured structure, and took the real La₂Mo₂O₇ from 9 to 67 meV per atom above the hull. This crystal has such bonds, so its energy above the hull is probably too high."], "caution": "Some of these results are doubtful; see the notes after them.", "structure": {"cell": {"a": 12.304, "b": 5.716, "c": 7.526, "beta": 108.02}, "sites": [["Y", "2a", 0, 0, 0], ["Y", "4i", 0.3047, 0, 0.139], ["Y", "4i", 0.3136, 0, 0.6773], ["W", "4h", 0, 0.2175, 0.5], ["O", "4i", 0.0009, 0, 0.294], ["O", "4i", 0.4996, 0, 0.3196], ["O", "8j", 0.1549, 0.2523, 0.0749], ["O", "8j", 0.1637, 0.2563, 0.5832]], "relaxed_in": "r²SCAN+U (U = 3 eV on W)", "starting_structure": "a calculated one from the Alexandria database"}, "values": {"electronic_permittivity": 4.42, "refractive_index": 2.1, "principal_refractive_indices": [1.949, 2.053, 2.29], "birefringence": 0.341, "reflectance_below_the_gap": 0.126, "electronic_polarisability_Å3_per_formula_unit": 32.0, "electronic_permittivity_tensor": [[4.18, 0, 0.12], [0, 5.24, 0], [0.12, 0, 3.83]], "born_charges_e": [{"site": "Y1", "mean": 4.31, "tensor": [[4.61, 0, -0.12], [0, 3.45, 0], [-0.12, 0, 4.89]]}, {"site": "Y2", "mean": 3.68, "tensor": [[3.22, 0, 0.5], [0, 3.94, 0], [0.11, 0, 3.89]]}, {"site": "Y3", "mean": 3.84, "tensor": [[4.4, 0, -0.41], [0, 3.49, 0], [-0.16, 0, 3.64]]}, {"site": "W", "mean": 4.51, "tensor": [[5.48, 0, 0.67], [0, 4.64, 0], [0.86, 0, 3.43]]}, {"site": "O1", "mean": -1.77, "tensor": [[-1.26, 0, 0.68], [0, -0.96, 0], [0.67, 0, -3.1]]}, {"site": "O2", "mean": -2.64, "tensor": [[-2.29, 0, -0.09], [0, -3.96, 0], [-0.14, 0, -1.67]]}, {"site": "O3", "mean": -2.46, "tensor": [[-2.37, -0.1, -0.07], [-0.21, -2.63, -0.17], [0.07, -0.1, -2.38]]}, {"site": "O4", "mean": -2.43, "tensor": [[-3.55, 0.04, -0.58], [-1.83, -1.81, -0.58], [-0.71, 0.02, -1.93]]}]}, "ground_state": {"method": "r²SCAN+U", "program": "dft", "energy_above_hull_meV_per_atom": 26, "magnetic_order": "ferromagnetic", "kind_of_order_is_decided_in_this_method": false}, "notes_on_the_results": {"notes": ["For one entry of the Born tensor of the site O4, r²SCAN+U gives −9.01 e and HSE06 gives −1.83 e. So large a difference is rare in our runs, and either calculation's Born charges may be far off, as may any figure that rests on them.", "Where the gap without exact exchange is narrow or closed, as it is here, HSE06's electronic permittivity can be far off.", "The structure's stability wasn't tested in HSE06. In r²SCAN+U a vibration at Γ is imaginary, at 878i cm⁻¹.", "The remaining notes are on the crystal's structure and ground state.", "The lowest calculated mixture of competing phases rests on the fitted energy of W, with which that metal's compounds are usually off by 0.1 eV for each of its atoms, and seldom by over 0.3. Alloys and other metal-rich compounds of W are left out in r²SCAN+U, and one of them might lower the mixture.", "The magnetic order is undecided, since the lowest states are too close to rank with confidence.", "Where a spin is spread over several atoms, as here, the gap in r²SCAN+U was mostly from a tenth to nearly all of HSE06's in our tests."]}, "run_times": {"this_property": ["HSE06 single point (19 atoms, 36 k-points, spin-polarised): 47 s on 16 vCPUs (AMD EPYC).", "HSE06 DFPT permittivity and Born charges with their ground state (19 atoms, 36 k-points, 48-point k-mesh for the field's response in a reduced basis, 12-point k-mesh for the exact exchange in that response, spin-polarised): 2.1 h on 32 vCPUs (AMD EPYC).", "Together these used 68 vCPU-hours."]}}